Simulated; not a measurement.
{"what": "the O 1s and Hf 4f XPS lines at a defect", "defect": "interstitial H", "place": "0.1 Å into the amorphous HfO₂ from interface 2, amorphous In₃GaZn₂O₈ over amorphous HfO₂", "stack": "amorphous HfO₂ on amorphous In₃GaZn₂O₈", "series": ["XPS lines: interstitial H in a stack of amorphous HfO₂ on amorphous In₃GaZn₂O₈, by its depth at interface 2, amorphous In₃GaZn₂O₈ over amorphous HfO₂"], "model": "The clean cell has 260 atoms and is 11.0 × 11.0 Å in the plane. It repeats 14 Å of amorphous In₃GaZn₂O₈ and 12 Å of amorphous HfO₂, with no vacuum. The periodic stack has 14 Å of amorphous In₃GaZn₂O₈ and 12 Å of amorphous HfO₂, with two abrupt interfaces and no hydrogen. Both glasses were melted and quenched together, with walls to keep their cations from mixing, on the learned potential NEP89, and then annealed on the learned potential PET-MAD, while a restraint kept the layers from polarising along the normal. This one was chosen from 8 that r²SCAN relaxed, by their energies, gaps, built-in fields and odd coordinations. It was quenched as InGaZnO₄, and In then replaced half of the Ga, evenly in depth and on the sites with more neighbours. r²SCAN aged it by keeping whichever of 812 local disturbances lowered it, and relaxed its atoms and its period at a fixed area. The glass rearranged on that replacement, with atoms moving by up to 2.3 Å, so a site may have other neighbours than in the InGaZnO₄ stack. The disorder of so small a cell leaves a built-in field of about 0.4 V/nm in the amorphous In₃GaZn₂O₈, in r²SCAN. It is one model of many possible local structures.", "method": "XPS binding energies by ΔSCF in VASP 6.6.1, with plane waves to 420 eV and PAW potentials, in the screened hybrid HSE06, the meta-GGA r²SCAN and the GGA PBEsol, each self-consistent. A binding energy is the total energy with one core electron taken from one atom, less the ground state's, with the atoms held. The valence electrons relax about the hole. The hole is spherical and has no spin, and the other core electrons are frozen, so there are no multiplets, spin–orbit splittings, satellites or widths. The structures were relaxed beforehand in our DFT code's HSE06. The runs have the one k-point (¼, ¼, ¼). The electron leaves the cell, and the hole's periodic images are removed by this study's own solution of Komsa and Pasquarello's model, with the layers' calculated optical permittivities. That leaves a lone hole at its nearest interface, with the thick layer on each side going on for ever, and with any layer of under 8.5 Å between them as it is. No layer has free carriers. The defect has the lowest form that a search found near its site, from starts that were built by rule or proposed by learned potentials. It's named as it was built, and its bonds show what it became. Only a few of the added and near atoms have a hole. Most near ones were picked for a bond to an added atom or for the largest change of their potential in our DFT code, so they aren't typical. Each charge has the spin that a search for lower electronic states found in our DFT code, and keeps it with the hole. Of the charges that stayed at the defect, those given are up to three that HSE06 has lowest as the Fermi level crosses the upper half of the gap of amorphous In₃GaZn₂O₈, with the one at its top, and the neutral one of a bare O vacancy. None under −4 was tried, and those over +4 only for some impurities and added protons. The defect's own images are removed by that model too, with static permittivities, and its cell is lined up with the clean stack at the far atoms. The PAW files are Ga_d, H, Hf_sv_GW, In_d, O and Zn. VASP's warning from BRMIX comes once, as a charged cell's run starts from neutral atoms' densities, and is harmless there. Where mixing didn't settle, a run went on by direct minimisation, and any error from FEXCP is that first try's.", "known_errors": "Against measurements, this study's HSE06 values (r²SCAN's at metals) were off on average by 0.32 eV (28.4%) in 55 shifts of atoms at interfaces or defects (with the right sign in 50 of the 51 of 0.3 eV or more), 0.33 eV (12.1%) in 16 shifts between layers (with the right sign in 16 of the 16 of 0.3 eV or more) and 0.42 eV (42% of a typical shift of 1 eV) in 38 lines counted from another element's or from a metal's Fermi level. Our marks are 25% with nine right signs in ten for each of the first two groups, and 0.5 eV for the third. By those, the first misses. Without GeO₂'s values, whose miss led us to change Ge's PAW file, the first group was 0.29 eV (26.6%) off, and the first misses. 49 more measured values have no calculated one. A measured peak's assignment to a bonding is itself often inferred, and some were measured on another shell, as Ga's and Ge's 3d. Of the shifts in the first two groups, O's 12 were 0.50 eV (32.1%) off. As a test of the frozen core, HSE06's shifts between gas molecules were set against all-electron ΔSCF in PySCF: O 1s was, on average over 15 shifts, 0.02 eV (1%) off; Hf 4f was, on average over 3 shifts, 0.29 eV (21%) too large. In r²SCAN, a cell of twice the area moved six shifts in three clean stacks by up to 0.04 eV (4% of a shift of 1 eV), and a 4 × 4 mesh of k-points by up to 0.01. A shift between two layers includes this model's interface dipole. Its error can only be judged from the band offsets, which have the functional's own error too. Over this study's defects the size checks average 0.02, 0.03 and 0.07 eV at charges 0, ±1 and ±2 (about 9, 3 and 6% of the initial-state changes), though far-reaching forms have none. At ±3 and ±4, where few have one, the correction for the defect's images averages 0.4 eV (25%). No higher charge has one, so those are the least sure. ", "conventions": "A shift is positive where the binding energy is higher, and counts from a layer's mean line in the clean stack: O 1s from that of the amorphous In₃GaZn₂O₈ and O 1s and Hf 4f from that of the amorphous HfO₂. A mean line is that of the layer's regular inner atoms, with their mean initial state and the mean screening of up to three of them. A shift's initial-state part is that of the core's Kohn–Sham level in the ground state, and its final-state part is the rest, which comes from how the hole is screened. Where both layers have an element, each atom's shift counts from the layer in which it lies. No shift between the two layers is given, since this model's interface dipole is probably far from a real stack's. Each binding energy is calculated as a difference from the same line in a gas, and put on an absolute scale by the measured O 1s at 539.9 eV in H₂O (as given in Huang, J. Chem. Theory Comput., 20, 7990, 2024). A shift uses no measured value. The valence edge of amorphous In₃GaZn₂O₈ is its bulk's, at the layer's middle in the clean stack, in each functional's own bands, and a crystal's includes spin–orbit coupling. Its distance from this cell's last filled level is our DFT code's, with r²SCAN's for PBEsol. A measurement from the Fermi level is higher by that level's height over the edge. An IAO charge is an atom's charge in our DFT code's intrinsic atomic orbitals, in HSE06, without the hole. Atoms keep their numbers in the clean stack. A depth counts from the plane that divides two layers, which an interface's own atoms can lie on either side of. Interface 1 is amorphous In₃GaZn₂O₈ under amorphous HfO₂. Interface 2 is amorphous In₃GaZn₂O₈ over amorphous HfO₂. Added atoms follow the last. A change is an atom's binding energy with the defect, less its own in the clean stack. Places in Å count from the defect's centre, with z across the layers. A size check is what a cell of twice the area, relaxed again, would add to a line's initial-state part, going by the potential at that atom in our DFT code's HSE06. The values don't include it.", "mean_lines_of_the_clean_stack": [{"line": "O 1s", "layer": "amorphous In₃GaZn₂O₈", "inner_atoms": 45, "of_which_a_hole_counts_in_the_mean": 3, "shift_eV": "the zero", "O 1s binding energy from the valence edge of amorphous In₃GaZn₂O₈, eV": {"HSE06": 527.84, "r²SCAN": 528.68, "PBEsol": 529.04}, "standard_deviation_of_their_initial_state_shifts_in_PBEsol_eV": 0.3, "slope_of_the_layer's_initial_state_shifts_along_z_in_PBEsol_eV_per_nm": -0.44, "part of the line that is screening by the other layers, in the continuum model, eV": 0.0}, {"line": "Hf 4f", "layer": "amorphous HfO₂", "inner_atoms": 20, "of_which_a_hole_counts_in_the_mean": 3, "shift_eV": "the zero", "Hf 4f binding energy on a scale that puts the mean O 1s line of the amorphous HfO₂ at 531 eV, less that of gaseous HfF₄ from the vacuum, eV": {"HSE06": -8.03, "r²SCAN": -7.96, "PBEsol": -8.09}, "standard_deviation_of_their_initial_state_shifts_in_PBEsol_eV": 0.27, "slope_of_the_layer's_initial_state_shifts_along_z_in_PBEsol_eV_per_nm": 0.06, "part of the line that is screening by the other layers, in the continuum model, eV": 0.0}, {"line": "O 1s", "layer": "amorphous HfO₂", "inner_atoms": 43, "of_which_a_hole_counts_in_the_mean": 3, "shift_eV": "the zero", "standard_deviation_of_their_initial_state_shifts_in_PBEsol_eV": 0.28, "slope_of_the_layer's_initial_state_shifts_along_z_in_PBEsol_eV_per_nm": 0.06, "part of the line that is screening by the other layers, in the continuum model, eV": 0.0}], "the_same_atoms_in_the_clean_stack": [{"atom": "O86", "place": "1.6 Å into the amorphous HfO₂ from interface 2", "bonds_angstrom": {"Hf157": 1.985, "Hf169": 2.074, "Hf148": 2.295}, "bond_angles_degrees": [91, 128, 136], "iao_charge": -0.78, "O 1s shift, eV": {"HSE06": 0.02, "r²SCAN": 0.03, "PBEsol": -0.01}, "parts_of_PBEsol's_shift_eV": {"initial_state": 0.01, "final_state": -0.02}}, {"atom": "Hf157", "place": "2.9 Å into the amorphous HfO₂ from interface 2", "bonds_angstrom": {"O86": 1.985, "O138": 1.998, "O224": 2.023, "O205": 2.062, "O111": 2.299, "O71": 2.306}, "iao_charge": 1.57, "Hf 4f shift, eV": {"HSE06": 0.14, "r²SCAN": 0.12, "PBEsol": 0.1}, "parts_of_PBEsol's_shift_eV": {"initial_state": 0.06, "final_state": 0.04}}], "with_the_defect": [{"charge": "+1", "net_spin_moment_mu_B": 0, "Fermi levels at which our DFT code's HSE06 has it lowest of the charges that stayed at the defect, in eV over the valence edge of amorphous In₃GaZn₂O₈ where that layer comes nearest, in a gap of 2.26 eV": [0.0, 2.26], "place": "0.7 Å into the amorphous HfO₂ from interface 2", "new_bonds_angstrom": {"O86–H261": 0.96}, "atoms_with_a_hole": [{"atom": "O86", "which": "bonded to the added H", "place": "1.6 Å into the amorphous HfO₂ from interface 2", "bonds_angstrom": {"H261": 0.961, "Hf157": 2.12, "Hf169": 2.188, "Hf148": 2.729}, "iao_charge": -0.75, "O 1s shift, eV": {"HSE06": 2.42, "r²SCAN": 2.39, "PBEsol": 2.13}, "parts_of_PBEsol's_shift_eV": {"initial_state": 1.39, "final_state": 0.74}, "change_eV": {"HSE06": 2.4, "r²SCAN": 2.36, "PBEsol": 2.15}, "parts_of_PBEsol's_change_eV": {"initial_state": 1.38, "final_state": 0.77}, "size_check_eV": 0.03}, {"atom": "Hf157", "which": "2.6 Å from the defect's centre", "place": "3.0 Å into the amorphous HfO₂ from interface 2", "bonds_angstrom": {"O138": 1.983, "O224": 2.025, "O205": 2.035, "O71": 2.118, "O86": 2.12, "O111": 2.262}, "iao_charge": 1.58, "Hf 4f shift, eV": {"HSE06": 0.52, "r²SCAN": 0.49, "PBEsol": 0.43}, "parts_of_PBEsol's_shift_eV": {"initial_state": 0.37, "final_state": 0.06}, "change_eV": {"HSE06": 0.38, "r²SCAN": 0.36, "PBEsol": 0.33}, "parts_of_PBEsol's_change_eV": {"initial_state": 0.31, "final_state": 0.02}, "size_check_eV": 0.01}], "near_atoms_angstrom": {"H261": [0.0, 0.0, 0.0], "O86": [0.42, 0.17, -0.85], "O98": [2.02, -0.59, 0.94], "O224": [-2.28, -0.34, -1.07], "Hf157": [-1.04, 0.69, -2.29], "Hf169": [2.35, 1.1, -0.39], "O62": [1.3, 1.96, 1.41], "O74": [-0.02, -2.73, 0.3], "O233": [-1.66, 1.37, 1.71], "Hf148": [1.78, -2.15, -0.38], "O111": [-1.64, 2.26, -0.77], "O133": [-0.26, -1.25, 2.68], "Ga7": [-1.37, -2.23, 1.48], "In31": [-0.45, 2.94, 0.93], "In38": [1.48, 0.19, 2.79], "O107": [-2.72, -0.93, 1.62], "Hf152": [-3.18, 0.84, 0.41]}, "PBEsol's initial-state changes of the near atoms' lines, with no hole, eV": {"O86 1s": 1.38, "O98 1s": 0.32, "O224 1s": 0.17, "Hf157 4f": 0.31, "Hf169 4f": 0.31, "O62 1s": 0.15, "O74 1s": 0.1, "O233 1s": 0.1, "Hf148 4f": 0.2, "O111 1s": 0.11, "O133 1s": 0.15, "Ga7 2p": 0.11, "In31 3d": 0.14, "In38 3d": 0.21, "O107 1s": 0.03, "Hf152 4f": 0.11}}], "agreement_of_the_functionals_on_the_changes": {"margin": 0.1, "all methods": {"on_each_atom's_sign": {"agree": 2, "disagree": 0}, "on_each_pair's_order": {"agree": 1, "disagree": 0}}, "r²SCAN against HSE06": {"on_each_atom's_sign": {"agree": 2, "disagree": 0}, "on_each_pair's_order": {"agree": 1, "disagree": 0}, "mean_difference": -0.03, "mean_absolute_difference_as_percent_of_the_mean_size": 2.2, "mean_absolute_difference_in_changes_between_atoms_as_percent_of_their_mean_size": 1.0}, "PBEsol against HSE06": {"on_each_atom's_sign": {"agree": 2, "disagree": 0}, "on_each_pair's_order": {"agree": 1, "disagree": 0}, "mean_difference": -0.15, "mean_absolute_difference_as_percent_of_the_mean_size": 10.8, "mean_absolute_difference_in_changes_between_atoms_as_percent_of_their_mean_size": 9.9}}, "median minutes for one hole on 32 CPUs, with each functional starting from the last one's orbitals": {"PBEsol": 13.7, "r²SCAN": 8.8, "HSE06": 119.5}, "run_times": ["single points of the ground state in VASP, in PBEsol, then r²SCAN, then HSE06, 2 runs (260 to 261 atoms): 6,464 to 9,295 s each on 32 vCPUs (AMD EPYC, Intel Xeon).", "single points with a core hole in VASP, in PBEsol, then r²SCAN, then HSE06, 13 runs (260 to 261 atoms): 5,812 to 14,204 s each on 32 vCPUs (AMD EPYC, Intel Xeon)."]}